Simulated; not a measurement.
{"formula": "Sr2NH", "space_group": "Fd-3m", "property": "relaxed structure and formation energy", "method": {"name": "r²SCAN", "program": "dft", "known_error": "On compounds other than oxides and halides in our tests, it missed measured formation enthalpies by 0.06 eV per atom and volumes by 1.6% on average. Its competing phases and elements may have used any of our builds. Put on one zero, their energies agreed within 0.13 meV per atom in nine of ten, but about one magnetic run in fifty ended in another state."}, "notes": ["A learned potential took the relaxation's first steps, and DFT finished it. No distortion of lower symmetry was looked for, except any that an order of spins or orbitals brings, so the crystal may be unstable against one.", "The hull is built from a list of measured and predicted phases of these elements, in the same method. Most of those were relaxed by a learned potential and then loosely by DFT, which in a few left the potential's cell as it was.", "The formation energy leaves out zero-point energy, which matters with so much hydrogen.", "The formation energy is relative to fcc Sr (ferromagnetic in r²SCAN, unlike the real metal; the moments lower that metal by about 8 meV per Sr atom), N₂ molecules and H₂ molecules.", "The gap in r²SCAN is typically 20 to 30% too narrow, by our tests."], "caution": "Some of these results are doubtful; see the notes after them.", "values": {"formation_energy_eV_per_atom": -0.762, "energy_above_hull_meV_per_atom": 0, "cohesive_energy_eV_per_atom": 3.44, "band_gap_eV": 1.92, "gap_is_direct": true, "least_direct_gap_eV": 1.92, "density_g_per_cm3": 4.02, "volume_Å3_per_atom": 19.67, "magnetic_order": "none", "dimensions_of_bonding": 3, "is_polar": false, "nearest_neighbours_Å": {"Sr–N": 2.59, "Sr–H": 2.82}, "neighbours": {"Sr": "3 N at 2.59 Å and 3 H at 2.82 Å [SrN₃H₃ octahedron, uneven bonds, angles 85 to 95°]", "N": "6 Sr at 2.59 Å", "H": "6 Sr at 2.82 Å"}, "shortest_distances_of_other_pairs_Å": {"Sr–Sr": 3.49}, "lowest_mixture_of_other_formulas": [{"formula": "Sr4N2H", "space_group": "R-3m", "share_of_atoms": 0.7, "formation_energy_eV_per_atom": -0.728, "structure_is_from": "Alexandria"}, {"formula": "SrH2", "space_group": "Pnma", "share_of_atoms": 0.15, "formation_energy_eV_per_atom": -0.661, "structure_is_from": "the Materials Project"}, {"formula": "SrNH", "space_group": "Pnma", "share_of_atoms": 0.15, "formation_energy_eV_per_atom": -0.82, "structure_is_from": "the Materials Project"}], "energy_above_that_mixture_meV_per_atom": -30}, "structure": {"origin_choice": 2, "cell": {"a": 10.798}, "sites": [["Sr", "32e", 0.2391, 0.2391, 0.2391], ["N", "16c", 0, 0, 0], ["H", "16d", 0.5, 0.5, 0.5]], "relaxed_in": "r²SCAN", "before_relaxation": {"source": "a calculated one from the Open Quantum Materials Database", "space_group": "Fd-3m", "origin_choice": 2, "cell": {"a": 10.789}, "sites": [["Sr", "32e", 0.2396, 0.2396, 0.2396], ["N", "16c", 0, 0, 0], ["H", "16d", 0.5, 0.5, 0.5]]}}, "notes_on_the_results": {"notes": ["Through its 3 N and 3 H, Sr shares edges with 12 Sr, and corners with 6 Sr (Sr–N/H–Sr 180°).", "Another structure of this formula, one from the Materials Project in space group R-3m, lies 3 meV per atom below the crystal, which counts as a tie, and has nearly the same volume.", "The relaxed crystal is itself among the listed phases, one built by analogy with a form of Ca₂NH.", "No moments survive from a start with parallel spins.", "The band gap is direct, at L."]}, "run_times": {"relaxation_and_ground_state": ["The learned potential PET-MAD, first guess at the structure, which DFT may not use (16 atoms): 16 s on 4 vCPUs (AMD EPYC).", "r²SCAN single point (16 atoms, 3×3×3 k-mesh, spin-polarised): 16 s on 4 vCPUs (Intel Xeon).", "r²SCAN relaxation (16 atoms, 3×3×3 k-mesh, 5 steps): 13 s on 4 vCPUs (Intel Xeon).", "r²SCAN relaxation (16 atoms, 5×5×5 k-mesh, 2 steps): 8 s on 16 vCPUs (Intel Xeon).", "r²SCAN single point with band energies, 2 runs (16 atoms, 3×3×3 k-mesh): 9 s (bands at 3 k-points) and 11 s (bands at 21 k-points) on 4 vCPUs (Intel Xeon).", "Together these used 6.5 vCPU-minutes."]}}